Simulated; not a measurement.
{"formula": "Ag2AuSiS4", "space_group": "I-42m", "property": "Mössbauer parameters", "of": {"nucleus": "197Au"}, "method": {"name": "r²SCAN", "program": "dft", "known_error": "Those of linear gold(I) were 11 to 38% too small, and those of square-planar gold(III) up to 1.9 mm/s off, most of all where the measured one is near zero."}, "notes": ["Spin–orbit coupling is left out, which can move the gradients at and beside Au. In our tests it moved some heavy elements' by next to nothing, and Bi's in Bi₂Se₃ by over half.", "The line was fitted to shifts from −1.47 to +2.45 mm/s, so one outside that range may be further off."], "values": {"sites": {"Au": {"isomer_shift_mm_per_s": null, "quadrupole_splitting_mm_per_s": 1.16, "Vzz_1e21_V_per_m2": 10.9, "asymmetry": 0, "Vzz_axis": "along c"}}}, "structure": {"cell": {"a": 5.549, "c": 11.182}, "sites": [["Ag", "4d", 0, 0.5, 0.25], ["Au", "2a", 0, 0, 0], ["Si", "2b", 0, 0, 0.5], ["S", "8i", 0.2224, 0.2224, 0.3908]], "relaxed_in": "r²SCAN", "starting_structure": "a calculated one from the Alexandria database"}, "ground_state": {"method": "r²SCAN", "program": "dft", "energy_above_hull_meV_per_atom": 92, "magnetic_order": "none"}, "notes_on_the_results": {"notes": ["The parameters are for atoms at rest. Velocities are for the γ ray of 77.3 keV. The splitting has the sign of eQVzz, for the ground level's tabulated quadrupole moment Q of +547 mb (Stone, IAEA, INDC(NDS)-0833, 2021).", "At Au the isomer shift comes out as −2.03 mm/s.", "By Löwdin's projections in the DFT code, Au's d orbitals hold 9.67 electrons, and dxy + dx²−y² − (dxz + dyz)/2 − dz² is −0.15, with z along the axis of Vzz. These counts move charge from anions to cations, so they compare only between sites with like neighbours, and to about 0.03 electron. A positive imbalance makes Vzz more positive, but uneven p orbitals, which aren't counted, often outweigh it.", "The isomer shift is against a source in Pt, from the density at the nucleus by a straight line that is fitted to the measured shifts of 12 sites. It misses those by nearly a fifth of their range, so the shift isn't given as a value."]}, "run_times": {"this_property": ["r²SCAN single point with electric field gradients (8 atoms, 2,304 k-points): 52 s on 4 vCPUs (Intel Xeon).", "r²SCAN single point with electric field gradients on a coarser k-mesh as a check (8 atoms, 1,024 k-points): 71 s on 4 vCPUs (Intel Xeon).", "r²SCAN single point (8 atoms, 600 k-points): 27 s on 4 vCPUs (AMD EPYC).", "Together these used 10 vCPU-minutes."]}}